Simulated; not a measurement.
{"formula": "Mg4Pd15Cu", "space_group": "P4/mmm", "property": "relaxed structure and formation energy", "method": {"name": "r²SCAN", "program": "dft", "known_error": "On alloys and other crystals with few anions or none in our tests, it missed measured formation enthalpies by 0.05 eV per atom and volumes by 1.5% on average. Its competing phases and elements may have used any of our builds. Put on one zero, their energies agreed within 0.13 meV per atom in nine of ten, but about one magnetic run in fifty ended in another state."}, "notes": ["A learned potential took the relaxation's first steps, and DFT finished it. No distortion of lower symmetry was looked for, except any that an order of spins or orbitals brings, so the crystal may be unstable against one.", "The hull is built from a list of measured and predicted phases of these elements, in the same method. Most of those were relaxed by a learned potential and then loosely by DFT, which in a few left the potential's cell as it was.", "In our tests the cohesive energies of 22 transition metals missed by 0.4 eV per atom on average, and a compound carries its elements' errors in proportion.", "The states at the Fermi level are averaged over about 0.1 eV.", "A label such as Mg1 counts that element's sites, in the structure's order.", "The formation energy is relative to hcp Mg, fcc Pd (ferromagnetic in r²SCAN, unlike the real metal; the moments lower that metal by about 10 meV per Pd atom) and fcc Cu.", "Our list of phases has no other structure of this formula, so none was compared."], "structure": {"cell": {"a": 3.912, "c": 19.58}, "sites": [["Mg", "2g", 0, 0, 0.1965], ["Mg", "2g", 0, 0, 0.3987], ["Pd", "1c", 0.5, 0.5, 0], ["Pd", "2e", 0, 0.5, 0.5], ["Pd", "2h", 0.5, 0.5, 0.1966], ["Pd", "2h", 0.5, 0.5, 0.3986], ["Pd", "4i", 0, 0.5, 0.0956], ["Pd", "4i", 0, 0.5, 0.2975], ["Cu", "1a", 0, 0, 0]], "relaxed_in": "r²SCAN", "before_relaxation": {"source": "a calculated one from the Alexandria database", "space_group": "P4/mmm", "cell": {"a": 3.958, "c": 19.802}, "sites": [["Mg", "2g", 0, 0, 0.197], ["Mg", "2g", 0, 0, 0.3989], ["Pd", "1c", 0.5, 0.5, 0], ["Pd", "2e", 0, 0.5, 0.5], ["Pd", "2h", 0.5, 0.5, 0.1969], ["Pd", "2h", 0.5, 0.5, 0.3988], ["Pd", "4i", 0, 0.5, 0.0959], ["Pd", "4i", 0, 0.5, 0.2978], ["Cu", "1a", 0, 0, 0]]}}, "values": {"formation_energy_eV_per_atom": -0.382, "energy_above_hull_meV_per_atom": 14, "cohesive_energy_eV_per_atom": 3.99, "band_gap_eV": 0.0, "states_at_fermi_level_per_eV_per_atom": 0.97, "unenhanced_sommerfeld_coefficient_mJ_per_K2_per_mol_of_atoms": 2.3, "density_g_per_cm3": 9.74, "volume_Å3_per_atom": 14.98, "magnetic_order": "none", "dimensions_of_bonding": 3, "is_polar": false, "nearest_neighbours_Å": {"Pd–Cu": 2.71, "Pd–Pd": 2.71, "Mg–Pd": 2.77}, "neighbours": {"Mg1 and Mg2": "12 Pd at 2.77 to 2.79 Å [cuboctahedron]", "Pd1": "8 Pd at 2.71 Å and 4 Cu at 2.77 Å [cuboctahedron]", "Pd2, Pd3, Pd4 and Pd6": "8 Pd at 2.77 to 2.79 Å and 4 Mg at 2.77 to 2.79 Å [cuboctahedron]", "Pd5": "8 Pd (2 at 2.71, 4 at 2.77 and 2 at 2.78 Å), 2 Cu at 2.71 Å and 2 Mg at 2.78 Å [cuboctahedron]", "Cu": "12 Pd (8 at 2.71 and 4 at 2.77 Å) [cuboctahedron]"}, "shortest_distances_of_other_pairs_Å": {"Mg–Cu": 3.85, "Mg–Mg": 3.91, "Cu–Cu": 3.91}, "lowest_mixture_of_other_formulas": [{"formula": "MgPd3", "space_group": "I4/mmm", "share_of_atoms": 0.52, "formation_energy_eV_per_atom": -0.471, "structure_is_from": "the Materials Project"}, {"formula": "MgPd5", "space_group": "Cmmm", "share_of_atoms": 0.36, "formation_energy_eV_per_atom": -0.334, "structure_is_from": "Alexandria"}, {"formula": "MgPd6Cu5", "space_group": "Cmmm", "share_of_atoms": 0.12, "formation_energy_eV_per_atom": -0.258, "structure_is_from": "OQMD"}], "energy_above_that_mixture_meV_per_atom": 14}, "notes_on_the_results": {"notes": ["The relaxed crystal is itself among the listed phases, one from Alexandria.", "No lower state came from starting with parallel or opposed spins."]}, "run_times": {"relaxation_and_ground_state": ["The learned potential PET-MAD, first guess at the structure, which DFT may not use (20 atoms): 8 s on 4 vCPUs (AMD EPYC).", "r²SCAN single point, 2 runs (20 atoms): 11 s (128 k-points, light settings) and 16 s (32 k-points, spin-polarised) on 4 vCPUs (AMD EPYC).", "r²SCAN single point, 19 runs (20 atoms): from 13 s to 63 s (both of those: 128 k-points, spin-polarised, light settings) on 16 vCPUs, summing to 8.8 min.", "r²SCAN relaxation (20 atoms, 128 k-points, 4 steps): 10 s on 16 vCPUs (Intel Xeon).", "r²SCAN single point with band energies (20 atoms, 144 k-points, bands at 96 k-points): 14 s on 16 vCPUs (AMD EPYC).", "Together these used 2.5 vCPU-hours."]}}